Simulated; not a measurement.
{"formula": "TlTiSn2Cl8", "space_group": "P-1", "property": "magnetic ground state among collinear orders", "method": {"name": "r²SCAN+U+rVV10 (U = 1.4 eV on Ti)", "program": "dft", "known_error": "On oxides and halides with a U in our tests, it told rightly whether a magnet has a net moment or is an antiferromagnet in 158 of 184, missed measured ordered moments by 0.3 μB on average, and gave an order to 10 of 11 that really have none. Its competing phases and elements may have used any of our builds. Put on one zero, their energies agreed within 0.13 meV per atom in nine of ten, but about one magnetic run in fifty ended in another state."}, "notes": ["The moments are spins alone, and a site's is that within a sphere whose radius is about 0.4 of its atom's shortest bond.", "The values with spin–orbit coupling rest on a further run, with no atom moved and the spins started along c. All the others leave it out.", "In our tests on five chlorides and bromides, the gap in r²SCAN with a U was up to 1.5 eV too narrow.", "A U can give moments to a compound with one d electron that really has none, as it does the metal SrVO₃, and VO₂, whose ions really pair."], "caution": "Some of these results are doubtful; see the notes after them.", "values": {"magnetic_order": "ferromagnetic", "kind_of_order_is_decided_in_this_method": false, "net_moment_μB_per_formula_unit": 1.0, "magnetisation_T": 0.037, "site_moments_μB": {"Ti": 0.82}, "with_spin_orbit": {"sizes_of_spin_moments_μB": {"Ti": 0.82}, "net_spin_moment_μB_per_formula_unit": 1.0}, "without_it_on_the_same_k_points": {"sizes_of_spin_moments_μB": {"Ti": 0.82}, "net_spin_moment_μB_per_formula_unit": 1.0}, "list_of_orders": [{"order": "spins opposed in none of the Ti–Ti pairs at 5.93 Å, none at 6.85 Å and all at 8.18 Å", "energy_meV_per_magnetic_atom": 0.0}, {"order": "parallel spins", "energy_meV_per_magnetic_atom": 0}, {"order": "spins opposed in all of the Ti–Ti pairs at 5.93 Å, all at 6.85 Å and all at 8.18 Å", "energy_meV_per_magnetic_atom": 0.1}, {"order": "spins opposed in all of the Ti–Ti pairs at 5.93 Å, all at 6.85 Å and none at 8.18 Å", "energy_meV_per_magnetic_atom": 0.1}]}, "structure": {"cell": {"a": 5.925, "b": 6.853, "c": 8.177, "alpha": 92.64, "beta": 106.24, "gamma": 92.93}, "sites": [["Tl", "1a", 0, 0, 0], ["Ti", "1b", 0, 0, 0.5], ["Sn", "2i", 0.4545, 0.4208, 0.7338], ["Cl", "2i", 0.1506, 0.7196, 0.3762], ["Cl", "2i", 0.2006, 0.2157, 0.3614], ["Cl", "2i", 0.2465, 0.5966, 0.9711], ["Cl", "2i", 0.3497, 0.0468, 0.7604]], "relaxed_in": "r²SCAN+U+rVV10 (U = 1.4 eV on Ti)", "starting_structure": "a calculated one from the Alexandria database"}, "ground_state": {"method": "r²SCAN+U+rVV10", "program": "dft", "energy_above_hull_meV_per_atom": 33}, "notes_on_the_results": {"notes": ["By their coarse meshes of k-points, the list's energies can be several meV off.", "The lowest orders that were compared lie within 1 meV per magnetic atom of each other, so in this method the crystal would order only below about 10 K, if at all, unless other pairs of spins couple more strongly.", "The magnetic order is undecided, since the lowest states are too close to rank with confidence. One of them has opposed spins and no net moment, and the values are for another.", "This is the lowest state found from 13 collinear starts. The list's distances and energies, per Ti, are from rougher runs with fewer k-points, on the structure relaxed from parallel spins. With the full k-points, and relaxed only where that promised a gain, the best other state lies within 0.1 meV per Ti of it. In the rougher runs, an opposed order at +0.1 meV per Ti has a gap in r²SCAN+U+rVV10 that is 0.10 eV wider than parallel spins'. The list leaves out further states, from +0.1 up.", "The electrons with a U may settle in several states, and this is the lowest that a search found in this cell."]}}